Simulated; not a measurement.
{"property": "core-level binding energies and their shifts (XPS)", "surface": "bare Ru(0001)", "species": "HCl (hydrogen chloride), adsorbed whole. Its Cl is bonded to 1 Ru of the surface.", "structure_from": "r²SCAN+rVV10 in our DFT code relaxed it, after a search with a learned potential. It's the lowest structure found in which the adsorbate stays whole, but the search also met a lower product of a reaction. In that functional it lies at -0.46 eV from the clean slab and the free adsorbate.", "series": ["Core levels after adsorption of the hydrides of Si, P, S and Cl on bare Ru(0001), changing the element", "Core levels after adsorption of the hydrogen halides on bare Ru(0001), changing the halogen", "Core levels after adsorption of chlorinating gases on bare Ru(0001), changing the gas", "Core levels after adsorption of HCl on the close-packed faces of bare metals, changing the metal", "Core levels after adsorption of HCl on the metals, nitrides and oxides that meet in selective deposition, changing the surface", "Core levels after adsorption of HCl on Ru(0001), changing how the surface is ended"], "slab": "The slab was cut from the bulk crystal, with 4 atomic layers. The lowest 2 are held at the bulk's places. Here its cell has 64 Ru, Cl and H in all, on 1.01 nm², which makes 0.99 of the added species per nm².", "definition": "A binding energy is the energy that takes one electron out of that atom's core shell, with the other electrons relaxed and the nuclei held, as in the main line of an X-ray photoelectron spectrum (XPS). It counts from the Fermi level. For a shift from a gas, the clean face's work function is added. A shift is this line less the other, so that a positive one is a higher binding energy. Its initial-state part is the change in the depth of the shell's Kohn–Sham level without a hole, and its final-state part is the rest, which is negative where the hole is better screened. Satellites, multiplets and vibrations are left out.", "method": "Plane-wave PAW DFT in VASP 6.6.1, in r²SCAN, RPBE and PBEsol, all on that one structure, with a cutoff of 450 eV, real-space projectors, Gaussian smearing of 0.15 eV, a shifted 3×3 mesh, and the Coulomb kernel cut off across the vacuum. The PAW files are Ru, Cl_GW and H. Each energy is the difference of two self-consistent total energies, with and without the hole (ΔSCF). The hole is spherical and has no spin, and the rest of the core is frozen. The runs have no spin. The electron goes to the Fermi level. Our own classical correction, for a charge and its mirror image with the calculated dipole, takes out the repulsion of the hole's periodic images. Charges are Bader's, from critic2, and count the hole's own. They're only a rough guide to a shift, since a hole makes its atom's basin swell, and the border between two atoms of one element moves easily. So a species' gain of Bader electrons overstates what the hole draws from the slab, most of all where its atom is bonded to the surface. A bond here is a distance within about 0.4 Å of the sum of two covalent radii.", "scale": "The calculation gives only differences, so each functional is made to match one measured line of each element, which no shift depends on: Cl 2p3/2 at 207.39 eV in HCl gas (as given by Beach, 1985); Ru 3d5/2 at 280 eV from the Fermi level in ruthenium (as given by the X-Ray Data Booklet).", "known_errors": "Our lab check was on faces of metals, clean and with atoms or small molecules. r²SCAN missed 19 measured shifts of the substrate's own top atoms by 0.07 eV on average, or 20% of their mean size (RPBE by 0.06 eV and PBEsol by 0.06 eV), and by 0.1 at most, and had the right sign in 15 of the 15 of 0.2 eV or more. It missed 34 binding energies by 0.20 eV on average, or 0.05% (RPBE by 0.26 eV and PBEsol by 0.27 eV), and by 0.7 at most. In a change of those from one species or surface to another it missed by 0.29 eV, or 23% of the changes' mean size. That met our own marks. On the molecules by which we chose the PAW files, r²SCAN's shifts differed on average from those of all-electron PySCF, whose whole core relaxes, by 0.09 eV for Cl (3%; 7 molecules; 0.03 eV in the final-state part alone) and 0.34 eV for Ru (5%; 3 molecules; 0.07 eV in the final-state part alone). In tests on Al, Cu or Ru, a line moved by 0.02 eV on average and 0.07 at most with the holes twice as far apart, at the same coverage (6 holes, in PBEsol); by 0.01 eV on average and 0.02 at most with a finer k-mesh (6 holes, in PBEsol); by 0.04 eV on average and 0.14 at most with a cutoff of 600 eV and exact projectors (6 holes, in r²SCAN). At the top of a tall species the holes' distance moved one by 0.11 eV. No thicker slab of a metal was tested. No shift of a surface species from a free molecule was checked against measurements, and such a one also has the error of the face's vacuum level. The lines are for this coverage, and include the field of the species in the other cells. In three PBEsol tests outside metals, a quarter of the coverage moved a line by 0.14 to 0.37 eV, or 14 to 27% of the species' change to the vacuum level. A line also depends on its structure: bonds 0.02 Å shorter moved one molecule's Hf 4f by 0.22 eV.", "substrate": {"about": "Its own lines are of a hole in a supercell of 96 atoms of the bulk crystal, at the slab's calculated lattice. The scales' crystals have lattices of their own, so even a pure metal's line can differ a little from the one that sets its scale.", "binding_energy_eV": {"Ru 3d5/2": {"r²SCAN": 279.99, "RPBE": 280.0, "PBEsol": 279.99}}, "clean_face's_work_function_eV": {"r²SCAN": 5.05, "RPBE": 4.87, "PBEsol": 5.17}, "work_function_with_the_species_in_r²SCAN_eV": 4.59}, "lines": [{"line": "Cl 2p3/2", "atom": "Cl1", "which_is": "Cl in HCl, bonded to H, and to Ru of the surface", "atoms_like_it_with_itself": 1, "bond_lengths_ang": {"H": [1.3], "surface Ru": [2.57]}, "height_over_the_clean_face's_outermost_heavy_atom_ang": 2.6, "binding_energy_eV": {"r²SCAN": 200.49, "RPBE": 200.43, "PBEsol": 200.37}, "shifts": [{"from": "free HCl's Cl bonded to H", "eV": {"r²SCAN": -1.86, "RPBE": -2.09, "PBEsol": -1.85}, "initial-state_part_in_r²SCAN_eV": 1.87, "final-state_part_in_r²SCAN_eV": -3.73}], "in_r²SCAN": {"bader_charge_without_and_with_the_hole_e": [-0.33, 0.07], "species'_gain_of_bader_electrons_with_the_hole": 0.62, "correction_for_the_hole's_images_already_included_eV": -0.01}}, {"line": "Ru 3d5/2", "atom": "Ru2", "which_is": "surface Ru bonded to 9 Ru, and to Cl of the species", "atoms_like_it_with_itself": 1, "bond_lengths_ang": {"Ru": "2.60 to 2.73", "species Cl": [2.57]}, "height_over_the_clean_face's_outermost_heavy_atom_ang": 0.0, "binding_energy_eV": {"r²SCAN": 279.72, "RPBE": 279.72, "PBEsol": 279.76}, "shifts": [{"from": "the substrate's own line", "eV": {"r²SCAN": -0.28, "RPBE": -0.27, "PBEsol": -0.24}, "initial-state_part_in_r²SCAN_eV": -0.24, "final-state_part_in_r²SCAN_eV": -0.04}], "in_r²SCAN": {"bader_charge_without_and_with_the_hole_e": [0.03, -0.24], "correction_for_the_hole's_images_already_included_eV": 0.0}}], "agreement_of_the_functionals": {"shifts_whose_sign_they_agree_on": 2, "shifts_whose_sign_they_disagree_on": 0, "their_mean_span": "0.14 eV, or 13% of the shifts' mean size"}, "clean_face's_top_atoms'_binding_energies_in_r²SCAN_eV": ["Ru bonded to 9 Ru, 0.0 Å deep: 279.65", "Ru bonded to 12 Ru, 2.0 Å deep: 280.16"], "structure": {"about": "In Å, with z along the outward normal. The atoms with lines are numbered, and the rest of the species and the slab's nearest atoms follow.", "cell_ang": [[10.788, 0.0, 0.0], [-5.394, 9.343, 0.0], [0.0, 0.0, 20.0]], "atoms": ["Cl1 0.00 0.00 0.00", "Ru2 0.04 -0.02 -2.57", "H -1.11 0.66 0.14", "Ru 1.38 0.76 -4.65", "Ru -1.31 0.76 -4.66", "Ru 0.04 -1.58 -4.65", "Ru 1.39 -2.38 -2.62", "Ru 2.75 -0.02 -2.62", "Ru 1.40 2.34 -2.61", "Ru -1.34 2.34 -2.62", "Ru -2.69 -0.01 -2.62", "Ru -1.33 -2.38 -2.61"]}, "run_times": ["the ground state of a slab in VASP, in PBEsol and then RPBE and then r²SCAN (66 atoms): 1,670 s on 16 vCPUs (AMD EPYC).", "a core hole of a slab in VASP, in PBEsol and then RPBE and then r²SCAN, 2 runs (66 atoms): 1,684 to 1,920 s each on 16 vCPUs (AMD EPYC)."]}